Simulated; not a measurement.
{"material": "amorphous Ge₄₀Si₁₃Se₄₇", "family": "selector and phase-change alloys", "design": {"base": "Se", "second": "Si", "second_percent": 13, "third": "Ge", "third_percent": 40, "fourth": null, "fourth_percent": 0}, "nominal_atomic_percent": {"Ge": 40.0, "Se": 47.0, "Si": 13.0}, "method": "One cell of this glass, which learned potentials quenched from the melt and DFT then relaxed. One cell's values scatter about the glass's. The melts were cooled under a load, which was chosen to bring six trial glasses near their measured densities. So fast a quench leaves more disorder than a real glass has, and the composition may really crystallise or unmix. VASP then calculated the cells in r²SCAN+rVV10 at one k-point, without spin. A cell counts as relaxed if no force is over 0.15 eV/Å. A learned potential proposes how the ions follow a strain or a field, and directions in which it slides are pinned. That can leave one cell's modulus a fifth too high. The moduli are Voigt's averages, an upper bound. Neighbours are counted within 0.4 Å of the sum of their covalent radii but not across four-membered rings, and their means are over the atoms. The mean bond length averages each kind of bond's median. The formation energy is from the elements' crystals and molecules, whose runs had their own cutoff and k-meshes, with no correction. The electrons' responses are plain r²SCAN's. The spectrum is of independent electrons on a finer mesh, with the empty bands raised by HSE06's shift. Tauc's line is fitted where α is 100,000 to 400,000 per cm. The index is at 1550 nm, from that spectrum alone. The index leaves out the defects' absorption, below the Tauc gap or under 0.25 eV in r²SCAN. A nearly gapless cell's index can be a fifth from the others'.", "check_against_measurements": {"summary": "Against measurements on chalcogenide films and glasses, this method's mean error, and its root-mean-square error in a change, were: density 3% low and 4% (32 cases, and 1 with no value); Young's modulus 14% low and 20% (32 cases); index 7% high and 11% (18 cases); dielectric constant κ 4% high and 24% (8 cases, and 2 with no value); Tauc gap 22% low and 29% (27 cases). Over amorphous materials of all sorts, they were 1% high and 2% for 50 bond lengths, and 1% high and 13% for 53 coordination numbers. Between like materials the Tauc gap did no better than predicting no change. There were too few cases to judge dielectric constant κ. No formation energy or thermal conductivity was compared.", "properties": {"density": {"bar": "met", "least_change_taken_as_resolved": "10%"}, "Young's modulus": {"bar": "missed, with an error in a change of 20%, against a bar of 13% and 44% for predicting no change", "least_change_taken_as_resolved": "22%"}, "refractive index": {"bar": "missed, with an error in a change of 11%, against a bar of 3.5% and 22% for predicting no change", "least_change_taken_as_resolved": "13%"}, "mean bond length": {"bar": "missed, with an error in a change of 2.7% among films, against a bar of 2% and 22% for predicting no change", "least_change_taken_as_resolved": "4%"}, "mean coordination number": {"bar": "missed, with an error in a change of 13% (15% among films), against a bar of 10% and 69% for predicting no change", "least_change_taken_as_resolved": "17%"}}, "failed": {"Tauc gap, between like materials": "an error in a change of 29%, against a bar of 9% and 24% for predicting no change"}}, "atoms_in_the_cell": {"Ge": 40, "Se": 47, "Si": 13}, "density_g_per_cm3": 4.279, "youngs_modulus_gpa": 29.663, "mean_coordination": 3.02, "mean_bond_length_angstrom": 2.424, "formation_energy_ev_per_atom": -0.155, "static_dielectric_constant": 13.5, "refractive_index": 3.121, "tauc_gap_ev": 1.238, "bulk_modulus_gpa": 22.677, "shear_modulus_gpa": 11.569, "electronic_dielectric_constant": 8.767, "hse06_gap_between_levels_at_gamma_ev": 0.996, "failures": [], "structure_from_the_learned_potential": {"cubic_cell_side_angstrom": 13.944, "positions_angstrom": {"Ge": [[3.535, 5.137, 6.624], [6.29, 13.843, 7.913], [11.698, 5.498, 5.728], [12.383, 4.944, 3.494], [8.092, 2.018, 12.8], [9.17, 3.654, 2.387], [6.61, 12.482, 11.212], [13.489, 6.425, 7.022], [8.394, 9.81, 12.866], [7.506, 7.72, 1.937], [5.873, 4.51, 0.791], [11.287, 2.76, 3.238], [4.352, 2.065, 3.992], [4.285, 9.433, 11.477], [6.666, 6.262, 3.765], [3.994, 6.202, 10.94], [10.577, 1.454, 5.235], [11.959, 13.372, 5.85], [8.125, 1.249, 5.102], [6.666, 6.716, 13.721], [2.171, 5.275, 1.421], [4.731, 2.968, 6.31], [5.872, 0.842, 12.14], [7.729, 3.404, 8.542], [9.156, 11.054, 1.152], [7.122, 3.182, 6.153], [3.985, 0.823, 7.447], [8.234, 4.658, 4.546], [9.497, 6.392, 5.701], [9.781, 8.591, 4.628], [7.317, 2.552, 1.196], [6.531, 1.201, 3.139], [10.099, 13.671, 9.28], [7.244, 6.851, 9.929], [0.842, 5.349, 3.687], [11.202, 3.365, 6.815], [9.118, 6.568, 8.168], [8.331, 7.417, 12.059], [12.011, 6.518, 1.548], [10.256, 5.793, 12.271]], "Se": [[13.116, 5.435, 10.372], [12.167, 1.588, 1.371], [10.646, 8.173, 9.084], [13.741, 0.822, 4.741], [5.88, 7.518, 5.615], [5.165, 8.037, 9.468], [2.468, 4.291, 8.761], [2.145, 2.772, 1.927], [9.026, 11.73, 10.9], [1.287, 8.002, 11.962], [6.41, 4.609, 10.269], [13.141, 2.665, 8.05], [6.383, 12.813, 2.633], [6.054, 10.685, 12.761], [7.859, 1.148, 9.519], [1.008, 7.42, 5.303], [4.26, 1.382, 10.265], [1.658, 3.803, 5.41], [7.914, 13.183, 6.336], [11.295, 0.498, 11.319], [13.028, 10.911, 10.81], [6.097, 9.552, 2.422], [4.416, 7.551, 13.171], [4.79, 10.939, 5.588], [11.771, 9.471, 5.679], [11.241, 12.572, 3.568], [4.324, 0.341, 0.075], [13.824, 9.372, 2.239], [8.554, 13.772, 13.914], [9.823, 8.639, 2.184], [4.235, 3.95, 13.039], [3.223, 13.908, 4.601], [2.498, 12.236, 11.932], [9.968, 4.309, 8.899], [11.323, 11.515, 13.888], [8.377, 10.324, 5.366], [1.814, 9.984, 8.861], [1.244, 1.886, 12.376], [0.561, 13.003, 1.517], [0.885, 11.173, 5.087], [5.843, 11.765, 9.098], [13.63, 5.043, 0.062], [0.99, 13.81, 9.208], [9.781, 5.519, 0.918], [11.635, 7.871, 12.675], [3.293, 10.935, 2.16], [4.712, 5.282, 2.769]], "Si": [[1.144, 11.25, 2.803], [12.8, 7.352, 9.14], [10.18, 12.942, 12.59], [2.314, 0.392, 11.011], [12.879, 13.93, 2.819], [1.113, 11.756, 10.165], [4.458, 12.227, 3.702], [6.333, 9.545, 4.685], [3.007, 2.178, 13.836], [13.685, 9.288, 4.494], [0.642, 4.326, 7.461], [13.45, 6.585, 12.341], [0.195, 9.016, 10.183]]}}, "structure_relaxed_by_dft": {"cubic_cell_side_angstrom": 13.941, "positions_angstrom": {"Ge": [[3.875, 5.361, 6.961], [6.298, 13.874, 8.098], [11.615, 5.423, 5.786], [12.417, 4.851, 3.553], [8.147, 1.98, 12.857], [9.209, 3.712, 2.468], [6.48, 12.485, 11.286], [13.491, 6.371, 6.982], [8.175, 9.84, 12.897], [7.406, 7.647, 1.914], [5.811, 4.463, 0.765], [11.302, 2.665, 3.184], [4.837, 2.042, 4.513], [4.114, 9.419, 11.645], [6.609, 6.192, 3.76], [3.806, 6.367, 10.728], [10.708, 1.324, 5.188], [12.088, 13.156, 5.576], [8.227, 1.278, 5.326], [6.575, 6.666, 13.697], [2.133, 5.339, 1.324], [5.114, 3.178, 6.747], [5.854, 0.839, 12.256], [8.39, 3.839, 8.936], [9.078, 10.984, 1.194], [7.554, 3.299, 6.558], [4.087, 1.05, 7.755], [8.245, 4.675, 4.609], [9.413, 6.439, 5.815], [9.757, 8.527, 4.534], [7.376, 2.602, 1.252], [6.777, 1.219, 3.255], [10.142, 0.396, 9.053], [7.061, 7.029, 9.765], [0.9, 5.402, 3.667], [11.46, 3.132, 6.737], [9.033, 6.331, 8.275], [8.14, 7.453, 11.961], [12.05, 6.476, 1.606], [10.066, 5.825, 12.146]], "Se": [[13.044, 5.412, 10.356], [12.023, 1.574, 1.192], [10.578, 8.102, 9.012], [13.76, 0.742, 4.403], [5.868, 7.552, 5.568], [5.033, 8.369, 9.505], [2.504, 4.327, 8.843], [2.005, 2.872, 1.922], [8.78, 11.472, 11.031], [1.076, 8.133, 11.998], [5.818, 4.996, 10.069], [13.666, 2.461, 7.465], [6.426, 12.869, 2.704], [5.835, 10.732, 12.897], [7.765, 0.999, 9.735], [1.009, 7.459, 5.277], [4.229, 1.491, 10.404], [2.163, 4.102, 5.342], [7.798, 13.142, 6.421], [11.223, 0.388, 11.375], [12.913, 10.967, 10.633], [5.961, 9.468, 2.344], [4.352, 7.492, 13.271], [4.753, 10.93, 5.551], [11.784, 9.402, 5.552], [11.229, 12.408, 3.32], [4.251, 0.401, 0.17], [0.026, 9.275, 2.109], [8.489, 13.722, 13.923], [9.728, 8.547, 2.068], [4.101, 3.991, 13.054], [3.385, 0.164, 4.808], [2.447, 12.236, 11.922], [10.707, 2.965, 9.026], [11.192, 11.357, 13.823], [8.39, 10.348, 5.184], [1.774, 9.972, 8.845], [1.157, 1.86, 12.405], [0.494, 12.926, 1.245], [0.857, 11.218, 4.911], [5.617, 11.815, 9.187], [13.631, 5.075, 0.029], [1.007, 13.81, 9.183], [9.865, 5.432, 0.891], [11.452, 7.81, 12.68], [3.357, 11.242, 2.065], [4.672, 5.046, 2.846]], "Si": [[1.156, 11.261, 2.631], [12.722, 7.311, 9.085], [10.055, 12.81, 12.528], [2.269, 0.41, 11.034], [12.789, 13.838, 2.532], [1.066, 11.752, 10.137], [4.477, 12.357, 3.765], [6.318, 9.568, 4.594], [2.903, 2.22, 13.881], [13.708, 9.275, 4.366], [0.883, 4.363, 7.283], [13.325, 6.618, 12.311], [0.082, 9.035, 10.112]]}}, "run_times": ["melt and quench on a learned NEP in LAMMPS, and an anneal on PET-MAD-S 1.6, 6 runs (100 atoms): 1,216 to 1,258 s each on 4 vCPUs (AMD EPYC).", "r²SCAN+rVV10 relaxation in VASP, 6 runs (100 atoms): 471 to 1,931 s each on 16 vCPUs (AMD EPYC).", "r²SCAN response to a field in VASP, 4 runs (100 atoms): 1,282 to 2,447 s each on 16 vCPUs (AMD EPYC, Intel Xeon).", "r²SCAN+rVV10 force constants in VASP, 4 runs (100 atoms): 365 to 734 s each on 16 vCPUs (AMD EPYC, Intel Xeon).", "r²SCAN+rVV10 elastic constants in VASP, 6 runs (100 atoms): 703 to 1,319 s each on 16 vCPUs (AMD EPYC, Intel Xeon).", "HSE06 levels in VASP, 4 runs (100 atoms): 161 to 201 s each on 16 vCPUs (AMD EPYC).", "r²SCAN optical spectrum in VASP, 4 runs (100 atoms): 508 to 780 s each on 16 vCPUs (AMD EPYC)."]}